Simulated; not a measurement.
{"formula": "SrCaTeSe", "space_group": "R3m", "property": "orbital make-up of the electronic states", "method": {"name": "r²SCAN+rVV10, with Löwdin's projections of the states", "program": "our DFT code", "known_error": "In our tests on 61 crystals, our DFT code and VASP agreed within 0.05 eV on a centre and 1 point on a share nine times in ten, but another choice of orbitals often changes a share by 10 to 60% of itself, and typically moves a centre by 0.1 eV, or by 0.3 for an early metal's d and 0.7 for a metal's p."}, "notes": ["Our DFT code projects the states on free atoms' orbitals, made orthogonal by Löwdin's method, and our own script averages over energy, so counts and shares are approximate.", "A shell's centre is the mean energy of the middle 80% of its filled states, over all its element's atoms, and its marks are the means around their 10% and 90% points. Its count includes its share of the bonds, so a formally empty shell has one too.", "Energies are from the valence-band top, and states are counted down to −17 eV. A shell may have gaps between its marks, so its centre is a mean and needn't be a level. Weight in a distant band can pull a mark far out, and the centre too.", "The shares of the highest filled and the lowest empty state are means over any states that are degenerate with them. Those within 0.3 eV can differ, since a flatter band nearby can outweigh that state.", "The rest of the states lies in shells that aren't named, such as most elements' outer s, or in no orbital, as between the atoms. Most metals' empty p shells aren't projected on, so their neighbours' counts and shares take in part of that weight.", "The empty d shells of Sr and Ca are projected on for the shares, and not for the counts.", "The d shells of Sr and Ca are wide enough to take in part of the neighbours' states, so their weight in the filled states can be too high.", "These states are calculated without spin–orbit coupling, which would split Se 4p and Te 5p.", "The remaining notes are on the crystal's structure and ground state.", "The gap in r²SCAN+rVV10 is typically 20 to 30% too narrow, by our tests.", "With spin–orbit coupling a gap in r²SCAN+rVV10 is usually too narrow, so it needn't be nearer the real one than the gap without."], "values": {"filled_shells": {"Te 5s": {"electrons_per_atom": 1.8, "centre_eV": -9.84, "lower_mark_eV": -10.0, "upper_mark_eV": -9.7}, "Te 5p": {"electrons_per_atom": 5.4, "centre_eV": -1.38, "lower_mark_eV": -2.6, "upper_mark_eV": -0.6}, "Se 4p": {"electrons_per_atom": 5.4, "centre_eV": -1.92, "lower_mark_eV": -2.8, "upper_mark_eV": -1.1}}, "shares_within_0.3_eV_of_the_valence_band_top_percent": {"Te 5p": 74, "Se 4p": 15, "Sr 4d": 5, "Ca 3d": 5, "the rest": 1}, "shares_within_0.3_eV_of_the_conduction_band_bottom_percent": {"Sr 4d": 52, "Ca 3d": 41, "Te 5p": 1, "Se 4p": 1, "the rest": 5}, "shares_of_the_highest_filled_state_percent": {"Te 5p": 76, "Se 4p": 19, "Ca 3d": 2, "Sr 4d": 2, "the rest": 1}, "shares_of_the_lowest_empty_state_percent": {"Sr 4d": 54, "Ca 3d": 41, "the rest": 4}}, "structure": {"cell": {"a": 4.442, "c": 21.86}, "sites": [["Sr", "3a", 0, 0, 0], ["Ca", "3a", 0, 0, 0.4895], ["Te", "3a", 0, 0, 0.2401], ["Se", "3a", 0, 0, 0.7486]], "relaxed_in": "r²SCAN+rVV10", "starting_structure": "a calculated one from the Alexandria database"}, "ground_state": {"method": "r²SCAN+rVV10", "program": "our DFT code", "energy_above_hull_meV_per_atom": 42, "magnetic_order": "none"}, "run_times": {"this_property": ["Our DFT code, r²SCAN+rVV10 single point with density of states, 2 runs (4 atoms, 7×7×7 k-mesh, 15×15×15 k-mesh for the density of states): 16 to 20 s each on 16 vCPUs (AMD EPYC).", "Of these, the runs added for the analysis of the shells (methods run: r²SCAN+rVV10) used 5.3 vCPU-minutes.", "Of these, the runs added for the analysis of the band edges (methods run: r²SCAN+rVV10) used 4.3 vCPU-minutes.", "A calculation may also rest on runs that weren't added for it."]}}